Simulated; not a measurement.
{"formula": "BiSbO3", "space_group": "Pnnm", "property": "Seebeck coefficient against doping and temperature", "of": {"carriers": "electrons"}, "method": {"name": "Boltzmann equation at a constant relaxation time, on r²SCAN's bands with spin–orbit coupling and without rVV10", "program": "The DFT code and BoltzTraP2 26.3.1", "known_error": "In our only tests with gaps over 1 eV in r²SCAN, on three oxides and TiCoSb, whose gaps reach 2.2 eV, it fell short of all 14 measured coefficients, typically by a third. Our checks add no k-points between the lines that a note describes, so a value can occasionally be off by several times what they show, above all where many bands cross near an edge, as in a supercell."}, "notes": ["Each mass is that of one parabolic band with as many electrons and the same conductivity or Seebeck coefficient.", "The values without an axis are for grains of all orientations side by side.", "While one sign of carrier conducts, the coefficient depends on how the relaxation time changes with energy, and not on its length. The second set of values has scattering in proportion to the density of states, which in doped crystals missed measurements by more, nearly always falling short, and sometimes had the wrong sign.", "The highest power factor is sought among the dopings of 10¹⁷ to 10²¹ per cm³ that give the coefficient the carriers' own sign, and leave the Fermi level within 0.5 eV of the gap.", "Doping only moves the Fermi level in the static crystal's bands, which is crude at 10²¹ per cm³. Phonon drag and polarons are left out, and whether the crystal can be so doped or so heated isn't calculated.", "The remaining notes are on the crystal's structure and ground state.", "Without spin–orbit coupling, a wide gap in r²SCAN+rVV10 of an oxide of Bi is typically within about 10% of the measured edge of absorption.", "With spin–orbit coupling a gap in r²SCAN+rVV10 is usually too narrow, so it needn't be nearer the real one than the gap without."], "caution": "The crystal's structure or ground state is in some doubt; see the notes after the results.", "structure": {"cell": {"a": 5.78, "b": 14.2, "c": 4.263}, "sites": [["Bi", "4g", 0.237, 0.0923, 0], ["Sb", "4g", 0.1883, 0.3554, 0], ["O", "4g", 0.0896, 0.2257, 0], ["O", "4g", 0.1383, 0.5984, 0], ["O", "4g", 0.4032, 0.8751, 0]], "relaxed_in": "r²SCAN+rVV10", "starting_structure": "a guess, made by putting other elements into another crystal's structure, and relaxing or resizing it with learned potentials"}, "values": {"net_doping_per_cm3": [1e+18, 1e+19, 1e+20, 1e+21], "seebeck_coefficient_microvolt_per_K": {"300 K": [-545, -348, -162, -42], "600 K": [-631, -433, -239, -80], "900 K": [-680, -481, -286, -108]}, "seebeck_coefficient_with_scattering_by_density_of_states_microvolt_per_K": {"300 K": [-498, -301, -117, -20], "600 K": [-579, -381, -189, -51], "900 K": [-631, -433, -238, -74]}, "seebeck_coefficient_by_axis_microvolt_per_K": {"a": {"300 K": [-576, -379, -192, -67], "600 K": [-675, -477, -282, -106], "900 K": [-720, -522, -325, -133]}, "b": {"300 K": [-528, -330, -139, 10], "600 K": [-588, -390, -192, -4], "900 K": [-624, -426, -228, -39]}, "c": {"300 K": [-543, -346, -160, -36], "600 K": [-627, -429, -236, -75], "900 K": [-675, -477, -281, -102]}}, "conductivity_over_relaxation_time_1e18_per_ohm_m_s": {"300 K": [0.035, 0.35, 3.4, 21], "600 K": [0.029, 0.29, 2.8, 20], "900 K": [0.024, 0.24, 2.4, 19]}, "conductivity_over_relaxation_time_by_axis_1e18_per_ohm_m_s": {"a": {"300 K": [0.016, 0.16, 1.7, 20], "600 K": [0.018, 0.18, 1.9, 20], "900 K": [0.019, 0.19, 1.9, 19]}, "b": {"300 K": [0.023, 0.22, 2.0, 5.7], "600 K": [0.015, 0.15, 1.3, 4.9], "900 K": [0.0098, 0.098, 0.9, 4.2]}, "c": {"300 K": [0.067, 0.67, 6.4, 38], "600 K": [0.055, 0.54, 5.2, 36], "900 K": [0.045, 0.45, 4.3, 33]}}, "fermi_level_above_the_conduction_band_bottom_eV": {"300 K": [-0.1, -0.04, 0.03, 0.2], "600 K": [-0.26, -0.14, -0.01, 0.18], "900 K": [-0.44, -0.26, -0.08, 0.17]}, "conductivity_mass_in_electron_masses": {"300 K": [0.8, 0.8, 0.84, 1.3], "600 K": [0.96, 0.97, 1.0, 1.4], "900 K": [1.2, 1.2, 1.2, 1.5]}, "seebeck_mass_in_electron_masses": {"300 K": [1.5, 1.5, 1.5, 1.4], "600 K": [1.4, 1.4, 1.4, 1.4], "900 K": [1.4, 1.4, 1.4, 1.3]}, "highest_power_factor_over_relaxation_time_1e10_W_per_m_K2_s": {"300 K": 8.8, "600 K": 18, "900 K": 26}, "doping_at_that_power_factor_per_cm3": {"300 K": 1e+20, "600 K": 3e+20, "900 K": 4e+20}, "seebeck_coefficient_at_that_power_factor_microvolt_per_K": {"300 K": -150, "600 K": -165, "900 K": -171}, "gap_of_these_bands_eV": 2.89}, "ground_state": {"method": "r²SCAN+rVV10", "program": "dft", "energy_above_hull_meV_per_atom": 89, "magnetic_order": "none"}, "notes_on_the_results": {"notes": ["The bands have a gap of 2.89 eV, against a gap of 3.22 eV without spin–orbit coupling.", "The sums count the calculated bands' states within 1.2 eV of the band edges, with BoltzTraP2's limit on the Fermi function's argument (fd._FD_XMAX) set to 60. For the second set, our script finds the mean squared velocity at each energy in bins of 0.005 meV, on up to eight randomly shifted k-meshes.", "BoltzTraP2 interpolated the bands from 1,620 k-points that symmetry leaves distinct, and misses further points near the edges by about 1 meV. The crystal's lattice planes lie up to 14.2 Å apart, so each k-point near a band edge was put on a line of 16 across the zone, at right angles to those planes. As a check, the sums were repeated with lines of half as many, and with a Fourier series that is smoother from one line to the next, each time with other random shifts. That changes the given tables of Seebeck coefficients and conductivities by 2% or less, with a coefficient's size taken as at least 86 μV/K and at most 500.", "The remaining notes are on the crystal's structure and ground state.", "The crystal's relaxation began in space group P2_1/c with 20 atoms in the primitive cell, and ended within 0.03 Å of the higher symmetry of space group Pnnm.", "Learned potentials relaxed some other structures of this formula and put them higher, and DFT didn't calculate them, so one may still be lower."]}, "run_times": {"this_property": ["r²SCAN single point (20 atoms, 24 k-points): 15 s on 4 vCPUs (AMD EPYC).", "r²SCAN single point (20 atoms, 112 k-points): 13 s on 16 vCPUs (AMD EPYC).", "r²SCAN single point with band energies, 3 runs (20 atoms, 24 k-points): from 12 s (bands at 35 k-points) to 15 s (bands at 80 k-points) on 16 vCPUs (AMD EPYC), summing to 39 s.", "r²SCAN+SOC single point with band energies, 5 runs (20 atoms, 24 k-points): from 61 s (bands at 44 k-points) to 2.7 min (bands at 106 k-points) on 16 vCPUs (Intel Xeon), summing to 9.6 min.", "r²SCAN+SOC single point with band energies, 6 runs (20 atoms, 24 k-points, bands at 190 k-points): 99 s to 8.0 min each on 16 vCPUs (Intel Xeon), summing to 29 min.", "BoltzTraP2, band interpolation and Boltzmann transport, 3 runs (20 atoms, 16 bands): from 25 s (854 irreducible k-points) to 83 s (1,620 irreducible k-points) on 4 vCPUs (AMD EPYC), summing to 2.8 min.", "Together these used 11 vCPU-hours."]}}